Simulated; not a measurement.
{"formula": "Sb", "space_group": "R-3m", "property": "the elastic constants, and the bulk, shear and Young's moduli, in a hybrid", "method": {"name": "small strains in a hybrid, starting from the crystal as relaxed in r²SCAN0", "program": "dft", "run_in": "r²SCAN0", "as_run": ["The DFT code strained the relaxed crystal in r²SCAN0. Its stresses are corrected for a coarse k-mesh by runs of r²SCAN. r²SCAN has next to no gap there, so that correction is rough. With unscreened exchange a metal's shear constants may be further off."], "by_quantity": ["bulk modulus: r²SCAN0, Hill's mean"], "in_general": "The crystal is strained slightly along each independent direction, in the hybrid that relaxed it and its own magnetic order. Each cell's atoms are relaxed on a coarse k-mesh, and r²SCAN's change of stress on a fine one corrects for that, except in a magnetic or correlated insulator, or where a strain nearly closes r²SCAN's gap. The moduli are Hill's means at 0 K. The DFT code relaxes the crystal and each strained cell's atoms, and gives the stresses. Our own scripts combine them and fit the constants."}, "caution": "Some of these results are doubtful; see the notes after them.", "values": {"bulk_modulus_in_GPa": 34, "shear_modulus_in_GPa": 25, "Young's_modulus_in_GPa": 60}, "structure": {"cell": {"a": 4.29, "c": 11.874}, "sites": [["Sb", "6c", 0, 0, 0.2291]], "relaxed_in": "r²SCAN0", "starting_structure": "a measured one from the Crystallography Open Database"}, "notes_on_the_results": {"notes": ["The DFT code strained the relaxed crystal in r²SCAN0. Its stresses are corrected for a coarse k-mesh by runs of r²SCAN. r²SCAN has next to no gap there, so that correction is rough. With unscreened exchange a metal's shear constants may be further off.", "Elastic constants in GPa (atoms relaxed under strains of about 2%, x along a and y in the plane of a and b): C₁₁ = 104, C₁₂ = 33.2, C₁₃ = 21.0, C₃₃ = 26.6, C₄₄ = 32.3, C₁₄ = −19.3.", "A polycrystal, by Hill's mean: bulk modulus 34.4 GPa, shear modulus 24.7 GPa, Young's modulus 59.7 GPa, Poisson's ratio 0.21. The crystal is so anisotropic that the mean is only a rough guide, since Reuss's and Voigt's bounds put the bulk modulus between 26.0 and 42.8 GPa and the shear modulus between 18.7 and 30.6 GPa.", "With 1,024 k-points on the coarse mesh in place of 729, the bulk and shear moduli are 34.2 and 26.6 GPa, and single strains' stiffnesses move by up to 17%.", "Held at the hybrid's lattice and not its own, and with its atoms relaxed, r²SCAN gives a bulk modulus of 31.8 GPa and a shear modulus of 22.4 GPa."], "on_the_method": {"caveats": ["With 1,024 k-points on the coarse mesh in place of 729, the bulk and shear moduli are 34.2 and 26.6 GPa, and single strains' stiffnesses move by up to 17%."]}}, "run_times": {"this_calculation": ["r²SCAN relaxation in a fixed cell for the elastic constants, 5 runs (2 atoms, 19×19×19 k-mesh): from 16 s (4 steps) to 75 s (6 steps) on 16 vCPUs, summing to 4.4 min.", "r²SCAN0 relaxation in a fixed cell for the elastic constants, 4 runs (2 atoms, 9×9×9 k-mesh): from 4.4 min (3 steps) to 7.9 min (4 steps) on 16 vCPUs, summing to 22 min.", "r²SCAN single point for the elastic constants, 8 runs (2 atoms): from 6 s (9×9×9 k-mesh) to 9 s (1,024 k-points) on 4 vCPUs (Intel Xeon), summing to 63 s.", "r²SCAN single point for the elastic constants, 4 runs (2 atoms, 19×19×19 k-mesh): 8 to 15 s each on 16 vCPUs, summing to 48 s.", "r²SCAN0 single point for the elastic constants, 4 runs (2 atoms, 1,024 k-points): 1.9 to 2.9 min each on 16 vCPUs (Intel Xeon), summing to 8.8 min.", "Together these used 9.6 vCPU-hours."]}}